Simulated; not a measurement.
{"formula": "TlBO2", "space_group": "P4_1", "property": "spin–orbit splittings at the band edges", "method": {"name": "r²SCAN with spin–orbit coupling", "program": "dft", "known_error": "In our tests on 11 semiconductors with no atom heavier than tellurium, r²SCAN's split-off energies were typically 5% under the measured ones (in Carrier and Wei, arXiv:cond-mat/0403409), while its gaps are usually too narrow, and its spin splittings have had only one test against measurement (Sakano et al., arXiv:1205.3005)."}, "notes": ["The bands, and so the gap, were made self-consistent with spin–orbit coupling, with no atom moved.", "Coordinates of k are in the reciprocal axes of the conventional cell.", "The remaining notes are on the crystal's structure and ground state.", "The gap in r²SCAN is typically 20 to 30% too narrow, by our tests.", "With spin–orbit coupling a gap in r²SCAN is usually too narrow, so it needn't be nearer the real one than the gap without."], "structure": {"cell": {"a": 7.423, "c": 9.381}, "sites": [["Tl", "4a", 0.0253, 0.2624, 0], ["Tl", "4a", 0.2664, 0.732, 0.1598], ["B", "4a", 0.1376, 0.5386, 0.7349], ["B", "4a", 0.406, 0.4532, 0.8847], ["O", "4a", 0.0411, 0.4504, 0.2134], ["O", "4a", 0.212, 0.499, 0.8666], ["O", "4a", 0.2545, 0.5736, 0.622], ["O", "4a", 0.4614, 0.5149, 0.025]], "relaxed_in": "r²SCAN", "starting_structure": "a measured one from the Crystallography Open Database"}, "values": {"r²SCAN_gap_without_the_coupling_eV": 3.18, "r²SCAN_gap_with_the_coupling_eV": 3.05, "valence_top_at": "near k = (0, 0, 0.42)", "conduction_bottom_at": "near k = (0.5, 0.5, 0.04)", "valence_spin_splitting_meV": 18, "conduction_spin_splitting_meV": 10, "conduction_spin_splitting_coefficient_α_eV_Å": 0.18}, "ground_state": {"method": "r²SCAN", "program": "dft", "energy_above_hull_meV_per_atom": 0, "magnetic_order": "none"}, "notes_on_the_results": {"notes": ["Without the coupling, neither edge is a threefold level that lies clear of the other bands, so no split-off energy is given.", "Spins at the valence edge: the band's two branches lie 18 meV apart. The edge lies 0.056 Å⁻¹ from Z, where time reversal makes them meet, and 26 meV higher than the band there. That is more than the splitting, so the edge has been moved by something else, and no linear coefficient describes it.", "Spins at the conduction edge: the band's two branches lie 9.7 meV apart. The edge lies 0.028 Å⁻¹ from M, where time reversal makes them meet, and under 1 meV lower than the band there. Near M they part by 2αk, with a linear coefficient α of 0.18 eV Å along [0 0 1] and 0.10 across it. The spins point towards the point or away from it, in a radial pattern, one way where k lies along [0 0 1] and the other way where it lies across that. Their component along any one axis makes up at most 60% of their squared length, with each direction of k weighted by its splitting squared. Rashba's pattern makes up 3% of the spins' squared length, with the same weights."]}, "run_times": {"this_property": ["r²SCAN+SOC single point with band energies (32 atoms, 3×3×3 k-mesh, with a search for the band edges over many further k-points): 1.8 min on 16 vCPUs (AMD EPYC)."]}}